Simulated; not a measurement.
{"formula": "Ag2SnSe2S", "space_group": "Cmc2_1", "property": "point defect", "of": {"defect": "Ag vacancy"}, "method": {"name": "DD-RSH-CAM supercell at one k-point, with the atoms held where r²SCAN+rVV10 left them after a search in PBEsol, and corrected for its size", "program": "VASP 6.6.1, with our DFT code for the band gap and the permittivities, and pydefect 0.10.1 for the correction", "known_error": "This sort of defect wasn't checked systematically, but donors' levels deeper than 0.1 eV were 0.4 eV from measured ones on average, and anion vacancies' 0.2 eV."}, "notes": ["Those differ slightly, which adds to the error of any difference between the runs, and can by itself fail a check.", "The remaining notes are on the crystal's structure and ground state.", "r²SCAN+rVV10 puts Cu's and Ag's filled d levels too high, so such a compound's gap is typically 0.6 to 1.1 eV too narrow, and can close."], "caution": "Some of these results are doubtful; see the notes after them.", "structure": {"cell": {"a": 12.493, "b": 7.324, "c": 6.826}, "sites": [["Ag", "8b", 0.1465, 0.1598, 0], ["Sn", "4a", 0, 0.3315, 0.4779], ["Se", "8b", 0.1699, 0.178, 0.3801], ["S", "4a", 0, 0.3517, 0.8466]], "relaxed_in": "r²SCAN+rVV10", "starting_structure": "a calculated one from the Alexandria database"}, "values": {"host_band_gap_eV": 1.06, "stable_charges": [0, -1], "transition_levels": [{"charges": "0/-1", "above_valence_band_eV": null, "below_conduction_band_eV": null}]}, "ground_state": {"method": "r²SCAN+rVV10", "program": "our DFT code", "energy_above_hull_meV_per_atom": 39, "magnetic_order": "none"}, "notes_on_the_results": {"notes": ["Charges from +1 to −1 were calculated, in a supercell of 48 atoms whose images lie 10.0 Å apart. There, at one mean-value k-point, away from Γ, VASP relaxed six defect structures with PBEsol, and then, with r²SCAN+rVV10, the best at each charge that the defect held. A relaxation stops, often at its first step in the second functional, once it is predicted to gain under 4 meV more in the first or 8 meV in the second, and that gain is counted. One that runs out of steps may have up to 50 meV left. The size correction (after Kumagai and Oba) uses a static permittivity of 10.4 to 13.2 by axis, from our DFT code's perturbation theory with r²SCAN. That functional gives this crystal a direct gap of only 0.35 eV, so the permittivity is a rough one, from a coarse k-mesh that avoids the points of high symmetry.", "VASP then ran DD-RSH-CAM on two of the defect's structures and on the perfect cell, with the atoms held. Those are the states that were stable in r²SCAN or might become so, and the hybrid hasn't tested any other charge. The valence-band top is the perfect cell's highest level, moved by r²SCAN's step from its k-point to the true top, and the gap of 1.1 eV is DD-RSH-CAM's by our DFT code. These values leave out spin–orbit coupling, which hardly changes the ground state's gap. DD-RSH-CAM's share of exact exchange falls from 100% at short range to 11% at long range, which is the inverse of the crystal's electronic permittivity, and is half way between at 0.4 Å.", "A carrier that is widely spread in r²SCAN isn't shown to be localised in the hybrid. In so small a cell its exchange with itself and the size correction then make its level too deep, so that isn't settled. In our tests such acceptors came out 0.15 to 0.35 eV deeper than measured.", "As the Fermi level rises through the gap, the defect's charge goes from 0 to −1. (0/−1) isn't settled, and came out 0.15 eV above the valence-band top and 0.91 eV below the conduction-band bottom. No positive state was found to be stable in the gap.", "Counting from the valence-band top, the study from r²SCAN+rVV10's energies, in HSE06's gap of 0.8 eV, has (0/−1) shallow, about 0.19 eV from the valence-band top by a hydrogen-like model.", "At a charge of −1, its nearest S (at first 2.53 Å away) moves about 0.15 Å inwards, and its 3 nearest Se (at first 2.61 to 2.71 Å away) move about 0.3 Å inwards. At a charge of 0, with one unpaired electron and 68% of the atoms' spin on eight Se, its nearest S (at first 2.53 Å away) moves about 0.15 Å inwards, and its 3 nearest Se (at first 2.61 to 2.71 Å away) move about 0.3 Å inwards."]}, "run_times": {"this_property": ["Our DFT code, r²SCAN DFPT permittivity and Born charges with their ground state (12 atoms, 120 k-points, further k-points of its own for the field's response): 4.3 min on 16 vCPUs (Intel Xeon).", "Our DFT code, RPA@r²SCAN dielectric matrix at one q-point with its ground state (12 atoms, 4 k-points, 1,303 empty bands, 150 eV screening cutoff): 51 s on 16 vCPUs (AMD EPYC).", "Our DFT code, DD-RSH-CAM single point (12 atoms, 60 k-points): 4.7 min on 16 vCPUs (AMD EPYC).", "Our DFT code, DD-RSH-CAM's screened stand-in single point with band energies (12 atoms, 60 k-points, bands at 1 k-point): 6.0 min on 16 vCPUs (AMD EPYC).", "Our DFT code, r²SCAN single point, 2 runs (12 atoms): 26 s (36 k-points) and 39 s (120 k-points) on 4 vCPUs (Intel Xeon).", "Our DFT code, r²SCAN single point with band energies (12 atoms, 72 k-points, bands at 84 k-points): 13 s on 16 vCPUs (AMD EPYC).", "Our DFT code, r²SCAN single point with band energies, 2 runs (12 atoms): 22 s (64 k-points, bands at 4 k-points) and 36 s (72 k-points, bands at 8 k-points) on 4 vCPUs.", "Our DFT code, HSE06 single point with band energies, 2 runs (12 atoms, 60 k-points): 3.0 min (bands at 1 k-point) and 5.2 min (bands at 5 k-points) on 16 vCPUs (AMD EPYC).", "Our DFT code, HSE06 single point (12 atoms, 60 k-points): 1.9 min on 16 vCPUs (AMD EPYC).", "Our DFT code, r²SCAN DFPT permittivity and Born charges with their ground state (12 atoms, 36 k-points): 4.1 min on 16 vCPUs (AMD EPYC).", "Our DFT code, r²SCAN DFPT Γ-point phonons with their ground state (12 atoms, 36 k-points): 16 min on 16 vCPUs (AMD EPYC).", "pydefect, finite-size charge corrections, 9 runs: 2 s each on 4 vCPUs (Intel Xeon), summing to 18 s.", "Its runs, timed or not, include those on the perfect crystal, and the semilocal search for the defect's structures."]}}